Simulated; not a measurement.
{"formula": "CoZrF6", "space_group": "R-3", "property": "quasiparticle band gap", "method": {"name": "G₀W₀ from r²SCAN, without phonons or spin–orbit coupling, but for the values that name the coupling", "program": "VASP 6.6.1", "known_error": "In our tests on 16 magnetic insulators of 3d metals, G₀W₀ from r²SCAN missed the measured gap, mostly an optical one, by 0.35 eV on average and by 1.1 at worst, and was usually too narrow."}, "notes": ["The d orbitals of Co are filled as in the ground state, but neither r²SCAN nor G₀W₀ has a U.", "Whether the gap is direct is judged in the zone of the magnetic cell, which is twice as large as the crystal's primitive cell and folds its bands.", "Excitations within a partly filled d shell can absorb light far below this gap.", "VASP gives the quasiparticle levels, in the ground state's magnetic order, and our own scripts extrapolate them in k-points and basis and interpolate them between k-points.", "The remaining notes are on the crystal's structure and ground state.", "r²SCAN+U can choose the wrong magnetic order, or give one to a crystal that really has none."], "caution": "Some of these results are doubtful; see the notes after them.", "values": {"band_gap_eV": 6.19, "gap_type": "indirect, but nearly direct", "least_direct_gap_eV": 6.24, "numerical_error_eV": 0.18, "band_gap_with_spin_orbit_eV": 6.18, "band_gap_in_r²SCAN_eV": 1.96, "quasiparticle_weight_at_valence_top": 0.74, "quasiparticle_weight_at_conduction_bottom": 0.74}, "structure": {"cell": {"a": 5.481, "c": 13.91}, "sites": [["Co", "3a", 0, 0, 0], ["Zr", "3b", 0, 0, 0.5], ["F", "18f", -0.0029, 0.4075, 0.7498]], "relaxed_in": "r²SCAN+U (U = 2.3 eV on Co)", "starting_structure": "a measured one from the Crystallography Open Database"}, "ground_state": {"method": "r²SCAN+U", "program": "our DFT code", "energy_above_hull_meV_per_atom": 21, "band_gap_eV": 4.0, "magnetic_order": "antiferromagnetic"}, "notes_on_the_results": {"notes": ["Other k-points, in another valley or along a flat band, lie so near an edge in energy that whether the gap is direct is too close to tell.", "By their charge within the atoms' spheres, the states at the top are 86% Co d, and those at the bottom 85% Co d. In these runs r²SCAN's own gap is 1.96 eV. The electrons' permittivity ε∞, in the RPA on r²SCAN's orbitals, is 2.2 on the finest mesh. The quasiparticles' weights Z are 0.74 at the top and 0.74 at the bottom.", "Convergence: meshes of 4 and 8 k-points, with the screening and the empty bands cut off at 100 eV, put the two edge states 6.79 eV apart. Extrapolating the mesh changes that by −0.03 eV, and extrapolating the basis by −0.57 eV. These steps are numerical, and only their sum is G₀W₀'s gap. The basis's effect was found on a coarse mesh, in the chemical cell with parallel spins, with cutoffs of up to 400 eV, and carried to these states by a fit on their orbitals. The gap's numerical error is about ±0.18 eV, mostly from the basis.", "With spin–orbit coupling and the spins along c, the gap is 6.18 eV. The shifts are those of like states in self-consistent r²SCAN+U, at the edges' k-points and others near them in energy. That run has a U of 4 eV, starts from the collinear filling of the d orbitals, and tries no other."]}, "run_times": {"this_property": ["VASP, G₀W₀@r²SCAN quasiparticle energies with ground states in r²SCAN+U and r²SCAN, 4 runs (spin-polarised): from 1.7 min (8 atoms, 4 k-points, 304 bands, 100 eV screening cutoff) to 23 min (16 atoms, 2×2×2 k-mesh, 624 bands, 100 eV screening cutoff) on 16 vCPUs, summing to 41 min.", "VASP, G₀W₀@r²SCAN quasiparticle energies with ground states in r²SCAN+U and r²SCAN (8 atoms, 4 k-points, 2,240 bands, 400 eV screening cutoff, spin-polarised): 33 min on 32 vCPUs (AMD EPYC).", "VASP, r²SCAN+U band energies with and without spin–orbit coupling, including ground states in r²SCAN+U and r²SCAN (16 atoms, 4 k-points, spin-polarised): 17 min on 16 vCPUs (AMD EPYC).", "Together these used 33 vCPU-hours."]}}